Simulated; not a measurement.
{"title": "Mo dissolved in AuAl₂", "series": ["Guests in AuAl₂, on the Al site", "Guests in AuAl₂, on the Au site", "Mo in intermetallic compounds, on a host atom's site"], "method": "Plane-wave PAW DFT in our DFT code, in a neutral periodic cell of the ideal crystal, of fixed size, at 0 K, with no zero-point energy or spin–orbit coupling. The learned potential PET-MAD-S 1.6 proposed starting structures, and gives none of the values. r²SCAN relaxed them with quicker settings: a 2×2×2 k-mesh, a smearing of 0.2 eV, coarser grids, larger cores for a host's late metals, and plane waves that fade out around 390 eV. r²SCAN's energies are single points at those structures, on a 6×6×6 mesh (interpolated from a coarser one) with that cutoff at 450 eV and a search for lower electronic and magnetic states, and are extrapolated from a smearing of 0.1 eV to none. PBEsol, RPBE and optB86b-vdW gave single points on the coarse mesh, with spin only where r²SCAN has moments and with those structures stretched to each one's own lattice, and take r²SCAN's correction for the mesh.", "definitions": "A solution energy is that of putting one guest atom in the crystal, and is positive where that costs energy. The guest comes from body-centred cubic Mo. A removed host atom goes to a reservoir at either of two limits. Each is where the host meets that pure element (face-centred cubic Au; face-centred cubic Al) or, if that comes first, where the other element's vacancies cost nothing. Each method has its own limits, which are named as in r²SCAN. These are outer bounds, which ignore antisites, the host's other compounds and any that the guest would form. A relaxation volume is by how much the defect would swell a free crystal, from the cell's pressure. The strain energy is roughly what that swelling would take off the solution energy, and hasn't been taken off. A route's highest saddle includes the making of any vacancy, and so is its activation energy in equilibrium, along its easiest direction. Routes and sites that aren't listed aren't compared, and may be lower.", "known_errors": "These solution energies haven't been checked against measurements. In compounds, activation energies were on average 51% off the measured ones, and 9 of 10 were too high. That misses our mark for the values. In tests, a final mesh 1.6 times as dense moved 9 solution energies by 0.03 eV on average (0.9% of their size, and 0.06 eV at most). Cells of twice the size moved 15 solution energies by 0.05 eV on average (1.4% of their size, and 0.19 eV at most). VASP in our DFT code's place moved 9 solution energies by 0.01 eV on average (0.3% of their size, and 0.03 eV at most).", "doubts": ["Some of these results are doubtful; see the notes after them."], "host": {"name": "AuAl₂", "structure": "fluorite", "space_group": "Fm-3m (225)", "r²SCAN lattice constants, Å": [6.012, 6.012, 6.012], "r²SCAN bulk modulus, GPa": 118, "supercell": "96 sites, at least 12.02 Å from their images", "formation energy, eV per atom": {"r²SCAN": -0.48, "PBEsol": -0.45, "RPBE": -0.42, "optB86b-vdW": -0.44}, "r²SCAN mean Bader charges, e": {"Au": -3.81, "Al": 1.9}, "r²SCAN chemical potentials, in eV from the pure elements'": {"Au-rich": {"Au": 0.0, "Al": -0.73}, "Al-rich": {"Au": -1.45, "Al": 0.0}}}, "sites": {"on the Au site": {"solution energy, eV": {"against pure Au": {"r²SCAN": 3.31, "PBEsol": 3.2, "RPBE": 2.74, "optB86b-vdW": 2.92}, "Au-rich": {"r²SCAN": 3.31, "PBEsol": 3.2, "RPBE": 2.74, "optB86b-vdW": 2.92}, "Al-rich": {"r²SCAN": 1.86, "PBEsol": 1.84, "RPBE": 1.49, "optB86b-vdW": 1.59}}, "agreement": "r²SCAN, PBEsol, RPBE and optB86b-vdW put its value against pure Au from 2.74 to 3.31 eV, a spread of 17% of r²SCAN's value.", "in r²SCAN": {"guest's nearest atoms' distances, Å": {"Al": [2.58, 2.58, 2.58, 2.58, 2.58, 2.58, 2.58, 2.59]}, "guest's Bader charge, e": -3.75, "guest's Bader volume, Å³": 39.0, "guest's moment, μB": 0.4, "relaxation volume, Å³": 5.7, "those distances in the perfect crystal, Å": {"Al": [2.6, 2.6, 2.6, 2.6, 2.6, 2.6, 2.6, 2.6]}, "guest's distance from the site, Å": 0.02, "largest move of a host atom, Å": 0.04, "strain energy of the fixed cell, eV": 0.01, "atoms around the guest (x y z from it, Å)": "Al 1.48 -1.50 -1.49; Al 1.48 1.50 -1.49; Al 1.47 -1.49 1.50; Al 1.48 1.49 1.50; Al -1.51 1.49 -1.48; Al -1.50 -1.49 -1.48; Al -1.50 -1.48 1.49; Al -1.50 1.48 1.49"}}, "on the Al site": {"solution energy, eV": {"against pure Al": {"r²SCAN": 2.7, "PBEsol": 2.73, "RPBE": 2.63, "optB86b-vdW": 2.75}, "Au-rich": {"r²SCAN": 1.97, "PBEsol": 2.05, "RPBE": 2.01, "optB86b-vdW": 2.09}, "Al-rich": {"r²SCAN": 2.7, "PBEsol": 2.73, "RPBE": 2.63, "optB86b-vdW": 2.75}}, "agreement": "r²SCAN, PBEsol, RPBE and optB86b-vdW put its value against pure Al from 2.63 to 2.75 eV, a spread of 4% of r²SCAN's value.", "in r²SCAN": {"guest's nearest atoms' distances, Å": {"Au": [2.63, 2.63, 2.63, 2.63], "Al": [2.99, 2.99, 2.99, 2.99, 2.99, 3.0]}, "guest's Bader charge, e": 0.73, "guest's Bader volume, Å³": 17.6, "guest's moment, μB": 0.86, "relaxation volume, Å³": 2.4, "those distances in the perfect crystal, Å": {"Au": [2.6, 2.6, 2.6, 2.6], "Al": [3.01, 3.01, 3.01, 3.01, 3.01, 3.01]}, "guest's distance from the site, Å": 0.0, "largest move of a host atom, Å": 0.03, "strain energy of the fixed cell, eV": 0.0, "atoms around the guest (x y z from it, Å)": "Au -1.52 -1.52 1.52; Au 1.52 -1.52 -1.52; Au 1.52 1.52 1.52; Au -1.52 1.52 -1.52; Al -2.99 0.00 0.00; Al 0.00 0.00 2.99; Al 0.00 -2.99 0.00; Al 2.99 0.00 0.00; Al 0.00 2.99 0.00; Al 0.00 0.00 -3.00"}}}, "compared": {"Au-rich": {"lowest of these sites": {"r²SCAN": "Al site", "PBEsol": "Al site", "RPBE": "Al site", "optB86b-vdW": "Al site"}, "each route's highest saddle over the guest on its lowest site, or in a pair with a vacancy where that lies lower, eV": {"by Al vacancies": {"PBEsol": 2.46, "RPBE": 2.32, "optB86b-vdW": 2.35}}, "such a pair's depth under the lowest site, with its vacancy paid for and with no clusters, eV": {"on Al sites": {"r²SCAN": -0.01, "PBEsol": -0.03, "RPBE": 0.52, "optB86b-vdW": 0.15}}}, "Al-rich": {"lowest of these sites": {"r²SCAN": "Au site", "PBEsol": "Au site", "RPBE": "Au site", "optB86b-vdW": "Au site"}, "each route's highest saddle over the guest on its lowest site, eV": {"by Al vacancies": {"r²SCAN": 3.75, "PBEsol": 4.02, "RPBE": 3.58, "optB86b-vdW": 4.0}}}}, "notes_on_the_results": {"doubts": ["The guest's moment in the guest on the Al site differs between the two meshes, so the other methods' correction for the mesh is doubtful.", "In r²SCAN the guest and a vacancy on the Al sites still attract by 0.23 eV when 4.25 Å apart. If that comes from the cell's size, that site's solution, binding and activation energies are off by up to as much.", "The route by Al vacancies has doubts, which its own record lists."]}, "run_times": ["r²SCAN relaxation of the perfect supercell, in our DFT code (96 atoms): 43 s on 16 vCPUs (AMD EPYC).", "r²SCAN single points at the full cutoff, on the fine mesh with a search for lower electronic states, and on the coarse mesh, in our DFT code, 3 runs (96 atoms): 25 to 52 s each on one H100.", "single points in PBEsol, RPBE, optB86b-vdW, in our DFT code, 3 runs (96 atoms): 11 to 26 s each on one H100.", "relaxations of a reference crystal or molecule in each functional, in our DFT code, 8 runs (1 to 3 atoms): 5 to 14 s each on 8 vCPUs (AMD EPYC, Intel Xeon).", "a search for single sites' forms with the learned potential PET-MAD-S 1.6, which only proposes structures, 2 runs (96 atoms): 60 to 97 s each on 4 vCPUs (AMD EPYC, Intel Xeon).", "r²SCAN relaxations of one site, in our DFT code, 2 runs (96 atoms): 160 to 241 s each on 8 vCPUs (AMD EPYC 9755)."]}